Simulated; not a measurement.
{"formula": "Eu2W3O12", "space_group": "C2/c", "property": "band gap and magnetic moments under pressure", "method": {"name": "r²SCAN, from cells of slightly less and more volume with the shape and atoms relaxed, at 0 K", "program": "dft", "known_error": "In our tests of r²SCAN on nine mostly stiff crystals without moments, the gap's dE/d ln V was on average 1.0 eV from the measured one and its dE/dP 7 meV per GPa, though a soft crystal's error per GPa can be many times that, and those tests say nothing of a magnet's slopes."}, "notes": ["The slopes leave out spin–orbit coupling, which can change them.", "The remaining notes are on the crystal's structure and ground state.", "r²SCAN puts Eu's filled 4f levels too high, which narrows the gap of a compound of divalent Eu or closes it, and its volume can be 5% too small. It also binds trivalent Eu too weakly, by about 0.6 eV for each Eu atom beyond its usual error, in our test against measurement.", "Beside the open 4f shell of trivalent Ce, Eu or Yb, the gap in r²SCAN usually opens at the 4f levels, and was 4 to 8 times too narrow in our tests on five oxides.", "r²SCAN can choose the wrong magnetic order, or give one to a crystal that really has none."], "caution": "The crystal's structure or ground state is in some doubt; see the notes after the results.", "structure": {"cell": {"a": 7.68, "b": 11.411, "c": 11.499, "beta": 109.36}, "sites": [["Eu", "8f", 0.1642, 0.1234, 0.0926], ["W", "4e", 0, 0.8679, 0.25], ["W", "8f", 0.1458, 0.3926, 0.5542], ["O", "8f", 0.0552, 0.2833, 0.444], ["O", "8f", 0.0568, 0.4642, 0.9204], ["O", "8f", 0.1256, 0.2106, 0.8896], ["O", "8f", 0.1375, 0.0453, 0.456], ["O", "8f", 0.1675, 0.0424, 0.7209], ["O", "8f", 0.2262, 0.3183, 0.6986]], "relaxed_in": "r²SCAN", "starting_structure": "a measured one from the Crystallography Open Database"}, "values": {"gap_slope_with_pressure_meV_per_GPa": 39.1, "gap_slope_with_log_volume_eV": -2.77, "least_direct_gap_slope_with_log_volume_eV": -2.87, "log_moment_slope_with_log_volume": 0.11, "hydrostatic_bulk_modulus_GPa": 70.9}, "ground_state": {"method": "r²SCAN", "program": "dft", "energy_above_hull_meV_per_atom": 0, "band_gap_eV": 0.63, "band_gap_with_spin_orbit_eV": 0.64, "magnetic_order": "ferromagnetic", "kind_of_order_is_decided_in_this_method": false}, "notes_on_the_results": {"notes": ["With 2% less and more volume (steps of 0.02 in ln V), and the shape and atoms relaxed, in the same magnetic order, the pressure changes by +1.49 and −1.35 GPa, which is a bulk modulus of 70.9 GPa. Each 1% of volume changes a by 0.33%, b by 0.40% and c by 0.27%, and the angles too.", "The r²SCAN gap changes by +52 meV when squeezed and by −59 meV when stretched, so dE/d ln V is −2.77 eV and dE/dP is 39.1 meV per GPa.", "The least direct gap changes by +54 meV when squeezed and by −61 meV when stretched, so its dE/d ln V is −2.87 eV and its dE/dP is 40.4 meV per GPa.", "The integral of the spin density's size, which is 0.74 μB per atom, changes by −0.21% when squeezed and by +0.24% when stretched, so d ln m/d ln V is 0.11. The net moment doesn't change.", "The remaining notes are on the crystal's structure and ground state.", "Its Eu has a moment of about 6 μB, which marks it as trivalent, or nearly so. The real trivalent ion has no moment in its ground state, since its orbital moment, which is left out here, cancels its spin. r²SCAN also puts its one empty majority-spin 4f level at or just above the Fermi level, which closes any real gap or makes it far too narrow.", "The magnetic order is undecided, since the lowest states are too close to rank with confidence."]}, "run_times": {"this_property": ["r²SCAN relaxation in a fixed cell, 7 runs (34 atoms, 96 k-points, spin-polarised): from 81 s (3 steps) to 2.5 min (6 steps) on 16 vCPUs (AMD EPYC), summing to 13 min.", "r²SCAN single point with band energies, 3 runs (34 atoms, 96 k-points, bands at 55 k-points, spin-polarised): 62 to 67 s each on 16 vCPUs (AMD EPYC), summing to 3.2 min.", "Together these used 4.4 vCPU-hours."]}}